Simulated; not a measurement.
{"series": "Guests making the same hops into vacancies of amorphous Ru₈₀P₂₀, in which only the guest changes", "guest": "Ag", "host": "amorphous Ru₈₀P₂₀", "what": "One Ag atom on a site of Ru, hopping into a vacancy of that site's element beside it. A real glass needn't diffuse by vacancies, which can close up, above all when it's warm.", "method": "Plane-wave PAW DFT in our DFT code, in neutral cells at the host's own lattice, with a Gaussian smearing of 0.1 eV and no vibrational terms. r²SCAN relaxed the atoms to about 0.025 eV/Å, and ran climbing-image elastic bands to 0.06, at the one k-point (¼, ¼, ¼) and without the program's default test that a top has only one unstable direction. Its energies are single points with a search for lower electronic states, on a shifted 2×2×2 mesh, with a smooth cutoff centred on 510 eV, and are extrapolated to no smearing. PBEsol and RPBE have the same structures, scaled to the host's volume in that functional, with no relaxation or search of their own, so a very low barrier can come out negative. They start from r²SCAN's state, or for a foreign guest from V to Ni afresh, with a moment on it.", "search": "The learned potential PET-MAD-S 1.6 tried 96 random vacancies, each with up to three of its nearest like atoms. 89 stayed open at both ends of a hop with a barrier, and each took its easiest such hop. r²SCAN ran 12 of them for the host's own atom, and these are among those that it confirmed. So they aren't a fair sample of all its sites, and probably favour that atom over a guest. A guest starts from that atom's band. The potential also relaxed three bowed paths for it, and r²SCAN ran the lowest that went another way, if that was about as low. Other neighbours' hops, and the vacancy's way back round the guest, weren't tried.", "definitions": "The substitution energy is that of exchanging a host atom for the guest, with both elements as reservoirs. It and the binding count from any lower state to which the host relaxed once its atom was put back (host_settled_by_eV). A vacancy's formation energy is against its own element too. The binding is positive where the guest makes the vacancy cheaper to form. The barrier is the path's top over its start. The activation over the host's own atom is the guest's barrier, less that atom's on the same hop and less the binding. An element's reference is its crystal, relaxed in each functional: face-centred cubic Ag; hexagonal close-packed Ru. A rate is (kT/h) exp(−barrier/kT), with that prefactor assumed, for a guest that is already at the start. It ignores the hop back, and so is no rate of diffusion. Neighbours lie within 0.45 Å of the sum of the two covalent radii. Charges and volumes are Bader's, and are null where the program warned of unstable basins at or beside the guest, and for Be, whose charges proved erratic. Moments are Hirshfeld's, and in a host that is otherwise no magnet a small one on the cell alone may be an artefact. atoms_near lists those within 3.6 Å of the guest, by their x, y and z from it in Å. band is at the one k-point, and gives each image's distance of the guest from its start in Å, and its energy in eV. Of the other bands, an unfinished one was usually stopped as too high, so its top is no saddle, and one to no well ends under 0.05 eV below its top. band's_warnings are the program's own codes. estimated_change_at_a_relaxed_volume_eV comes from the pressures and the bulk modulus, and isn't included in any value.", "lab_check": "This missed its check. In 16 cases in Pd–Cu–Si and Fe–Ni–B glasses, changes between guests in the main method's mean activation over the host's own atom were set against those in measured activation energies of diffusion (as tabulated by Faupel et al., Rev. Mod. Phys., 2003). They were off by a mean of 0.92 eV, or 105% of their measured size, and 20 of the 45 over 0.3 eV had the right sign. No barrier, binding, substitution energy or vacancy's energy was checked by itself.", "known_errors": "Sites differ, and one guest's barriers in one host scatter by a median 60% of their mean. A missed path leaves a barrier too high. Twice as many bowed paths from another seed moved 48 barriers by a mean of 0.000 eV (0.0% of their mean size). Going from the one k-point to the mesh moved 1309 barriers of voids and vacancies by a mean of 0.05 eV (5% of their mean size), and a 3×3×3 mesh then moved 16 voids' barriers by a mean of 0.02 eV (1% of their mean size). VASP's r²SCAN, on the same structures, differed from 23 barriers by a mean of 0.005 eV (0.5% of their mean size). The test of a top's order left 13 voids' barriers unchanged, 12 of them in metallic glasses. Three more, in trial cells of nitrides, gave no comparison, as the repeat found a lower start. No larger cell was tried.", "the_host": {"cells": "3 periodic cells with no surface, chosen from four or five for a low energy and no strong Bragg peak, though so small a cell can be partly ordered or demixed. Learned potentials quenched them from the melt (NEP89, under 1 GPa, at about 2 and 40 K/ps). The learned PET-MAD-S 1.6 annealed each briefly and kept whichever of 500 or more local disturbances, swaps of unlike atoms among them, lowered it, and r²SCAN relaxed it to about zero stress. Such a glass can still settle further, and a deposited film can be more porous, less pure or crystalline.", "atoms_in_a_cell": {"P": 20, "Ru": 80}, "in_r²SCAN_without_spin": {"density_g_cm3": 10.66, "one_cell's_rough_bulk_modulus_GPa": 290, "states_at_the_Fermi_level_per_eV_and_atom": 0.82, "mean_Bader_charges_e": {"P": -0.18, "Ru": 0.04}}}, "over_the_hops": {"on_Ru_sites": {"substitution_energy_eV": {"count": 4, "mean": {"PBEsol": 1.15}, "r²SCAN's_range": [0.86, 1.52], "r²SCAN's_standard_error": 0.13, "methods'_agreement_beyond_0.05_eV": {"on_each_member's_sign": {"agree": 4, "disagree": 0}, "on_each_pair's_order": {"agree": 6, "disagree": 0}}}, "binding_to_the_vacancy_eV": {"count": 4, "mean": {"r²SCAN": 0.42, "PBEsol": 0.43, "RPBE": 0.42}, "r²SCAN's_range": [0.25, 0.72], "r²SCAN's_standard_error": 0.11, "methods'_agreement_beyond_0.05_eV": {"on_each_member's_sign": {"agree": 4, "disagree": 0}, "on_each_pair's_order": {"agree": 5, "disagree": 0, "too_close_to_tell": 1}}}, "barrier_eV": {"count": 3, "mean": {"r²SCAN": 0.66, "PBEsol": 0.66, "RPBE": 0.6}, "r²SCAN's_range": [0.29, 0.89], "r²SCAN's_standard_error": 0.18, "methods'_agreement_beyond_0.05_eV": {"on_each_member's_sign": {"agree": 3, "disagree": 0}, "on_each_pair's_order": {"agree": 3, "disagree": 0}}}, "activation_over_the_host's_own_atom_eV": {"count": 3, "mean": {"PBEsol": -0.8}, "r²SCAN's_range": [-0.18], "r²SCAN's_standard_error": 0.31, "methods'_agreement_beyond_0.05_eV": {"on_each_member's_sign": {"agree": 3, "disagree": 0}, "on_each_pair's_order": {"agree": 3, "disagree": 0}}}}}, "hops": [{"hop": 1, "cell": 1, "between_sites_of": "Ru", "barrier_eV": {"r²SCAN": 0.89, "PBEsol": 0.92, "RPBE": 0.83}, "end_over_start_eV": {"r²SCAN": 0.35, "PBEsol": 0.32, "RPBE": 0.31}, "substitution_energy_eV": {"r²SCAN": 1.27, "PBEsol": 1.22, "RPBE": 1.27}, "binding_to_the_vacancy_eV": {"r²SCAN": 0.44, "PBEsol": 0.44, "RPBE": 0.43}, "activation_over_the_host's_own_atom_eV": {"PBEsol": -1.31, "RPBE": -1.17}, "barrier_of_the_host's_own_atom_eV": {"PBEsol": 1.78, "RPBE": 1.57}, "vacancy's_formation_energy_with_no_guest_eV": {"r²SCAN": 1.56, "PBEsol": 1.79, "RPBE": 1.5}, "log10_of_the_hop's_rate_per_s": {"100 °C": {"r²SCAN": 0.8, "PBEsol": 0.5, "RPBE": 1.7, "spread": 1.2}, "400 °C": {"r²SCAN": 6.5, "PBEsol": 6.3, "RPBE": 7.0, "spread": 0.7}}, "in_r²SCAN": {"with_no_vacancy": {"distance_from_the_site_Å": 0.2, "neighbours": {"P": {"count": 1, "shortest_Å": 2.51, "mean_Å": 2.51}, "Ru": {"count": 11, "shortest_Å": 2.66, "mean_Å": 2.83}}, "charge_e": -0.04, "volume_Å³": 14.5, "moment_μB": 0.0}, "at_the_start": {"neighbours": {"P": {"count": 1, "shortest_Å": 2.56, "mean_Å": 2.56}, "Ru": {"count": 10, "shortest_Å": 2.61, "mean_Å": 2.82}}, "charge_e": -0.05, "volume_Å³": 15.5, "moment_μB": 0.0, "atoms_near": "P 0.60 -1.76 -1.75; Ru -0.97 1.90 -1.51; Ru 1.29 0.34 2.27; Ru -1.85 1.64 0.94; Ru 1.79 -1.92 0.39; Ru -0.72 -2.55 0.93; Ru -1.40 -0.67 -2.35; Ru 2.85 0.70 -0.02; Ru -2.76 -0.97 0.20; Ru 1.39 1.65 -2.19; Ru -1.45 -0.24 2.78; P -0.17 2.02 2.68; Ru 2.73 -0.88 -2.12"}, "at_the_top": {"neighbours": {"P": {"count": 1, "shortest_Å": 2.81, "mean_Å": 2.81}, "Ru": {"count": 6, "shortest_Å": 2.53, "mean_Å": 2.69}}, "charge_e": 0.02, "volume_Å³": 16.1, "moment_μB": 0.0, "atoms_near": "Ru -1.55 0.85 -1.82; Ru 0.74 -0.94 2.28; Ru 2.51 -0.55 -0.13; Ru -2.51 0.40 0.76; Ru 1.12 0.45 -2.42; P -0.73 0.79 2.60; P -0.04 -2.55 -1.69; Ru 1.22 -2.85 0.29; P 0.69 3.17 0.33; Ru 2.49 1.08 1.98; Ru 2.58 2.12 -0.45; Ru -1.75 2.95 -0.03; Ru -2.05 -1.61 -2.39"}, "moving_most_across_the_top": "the guest", "at_the_end": {"neighbours": {"P": {"count": 2, "shortest_Å": 2.54, "mean_Å": 2.59}, "Ru": {"count": 10, "shortest_Å": 2.63, "mean_Å": 2.83}}, "charge_e": -0.03, "volume_Å³": 15.2, "moment_μB": 0.0}, "jump_Å": 2.3, "neighbours_left_behind": 6, "other_atoms_that_moved_over_1_Å": [], "band": [[0.0, 0.0], [0.2, 0.11], [0.6, 0.44], [1.4, 0.9], [2.0, 0.54], [2.3, 0.37], [2.4, 0.5], [2.4, 0.52], [2.3, 0.35]], "moved_with_spin": false, "rise_in_the_cell's_pressure_from_start_to_top_GPa": 0.38, "estimated_change_at_a_relaxed_volume_eV": {"barrier": 0.0}}}, {"hop": 2, "cell": 1, "between_sites_of": "Ru", "no_barrier": "The guest hardly rests at its start, as its path rises by under 0.05 eV, on the band or in the single points.", "substitution_energy_eV": {"r²SCAN": 1.19, "PBEsol": 1.12, "RPBE": 1.18}, "binding_to_the_vacancy_eV": {"r²SCAN": 0.72, "PBEsol": 0.71, "RPBE": 0.72}, "barrier_of_the_host's_own_atom_eV": {"r²SCAN": 0.57, "PBEsol": 0.5, "RPBE": 0.5}, "vacancy's_formation_energy_with_no_guest_eV": {"r²SCAN": 1.53, "PBEsol": 1.74, "RPBE": 1.46}, "in_r²SCAN": {"with_no_vacancy": {"distance_from_the_site_Å": 0.1, "neighbours": {"Ru": {"count": 11, "shortest_Å": 2.61, "mean_Å": 2.78}}, "charge_e": -0.09, "volume_Å³": 14.9, "moment_μB": 0.0}, "at_the_start": {"neighbours": {"P": {"count": 1, "shortest_Å": 2.81, "mean_Å": 2.81}, "Ru": {"count": 10, "shortest_Å": 2.68, "mean_Å": 2.9}}, "charge_e": 0.04, "volume_Å³": 16.7, "moment_μB": 0.0, "cell's_moment_μB": 0.8}}}, {"hop": 3, "cell": 2, "between_sites_of": "Ru", "barrier_eV": {"PBEsol": 0.75, "RPBE": 0.7}, "end_over_start_eV": {"r²SCAN": 0.54, "PBEsol": 0.53, "RPBE": 0.54}, "substitution_energy_eV": {"r²SCAN": 0.86, "PBEsol": 0.85, "RPBE": 0.87}, "binding_to_the_vacancy_eV": {"r²SCAN": 0.29, "PBEsol": 0.28, "RPBE": 0.29}, "activation_over_the_host's_own_atom_eV": {"r²SCAN": -0.18, "PBEsol": -0.18, "RPBE": -0.21}, "barrier_of_the_host's_own_atom_eV": {"r²SCAN": 0.67, "PBEsol": 0.65, "RPBE": 0.62}, "vacancy's_formation_energy_with_no_guest_eV": {"r²SCAN": 1.16, "PBEsol": 1.36, "RPBE": 1.12}, "log10_of_the_hop's_rate_per_s": {"100 °C": {"r²SCAN": 2.3, "PBEsol": 2.8, "RPBE": 3.5, "spread": 1.2}, "400 °C": {"r²SCAN": 7.3, "PBEsol": 7.6, "RPBE": 7.9, "spread": 0.6}}, "in_r²SCAN": {"with_no_vacancy": {"distance_from_the_site_Å": 0.2, "neighbours": {"P": {"count": 1, "shortest_Å": 2.47, "mean_Å": 2.47}, "Ru": {"count": 12, "shortest_Å": 2.7, "mean_Å": 2.91}}, "charge_e": 0.05, "volume_Å³": 14.7, "moment_μB": 0.0}, "at_the_start": {"neighbours": {"P": {"count": 1, "shortest_Å": 2.52, "mean_Å": 2.52}, "Ru": {"count": 10, "shortest_Å": 2.69, "mean_Å": 2.92}}, "charge_e": 0.04, "volume_Å³": 15.9, "moment_μB": 0.0, "atoms_near": "P 0.85 2.35 0.35; Ru 2.65 -0.04 0.47; Ru -2.37 1.15 -0.83; Ru -0.24 -2.51 -1.20; Ru 1.17 -2.11 1.41; Ru -1.64 -1.97 1.13; Ru -1.13 -0.47 -2.53; Ru 0.88 1.27 2.44; P -2.62 -1.22 -0.84; Ru -0.49 2.00 -2.31; Ru -1.22 2.71 1.18; Ru 2.05 2.19 -1.49; Ru -0.83 -0.79 3.19; Ru -2.98 0.65 1.65"}, "at_the_top": {"neighbours": {"P": {"count": 2, "shortest_Å": 2.55, "mean_Å": 2.69}, "Ru": {"count": 9, "shortest_Å": 2.55, "mean_Å": 2.95}}, "charge_e": 0.07, "volume_Å³": 15.9, "moment_μB": 0.0, "atoms_near": "Ru 2.07 0.69 1.33; P -0.32 2.39 0.85; Ru -1.84 0.00 -1.82; Ru 0.49 -1.58 2.17; Ru -1.83 -2.07 -0.06; P 0.07 -1.32 -2.50; Ru 0.66 0.99 -2.68; P 1.17 -2.74 0.25; Ru 1.35 2.77 -0.57; Ru 2.87 0.82 -1.24; P -3.20 -0.37 0.44; Ru -1.09 2.64 -1.63; Ru -2.81 1.80 0.01"}, "moving_most_across_the_top": "the guest", "at_the_end": {"neighbours": {"P": {"count": 2, "shortest_Å": 2.47, "mean_Å": 2.51}, "Ru": {"count": 8, "shortest_Å": 2.55, "mean_Å": 2.8}}, "charge_e": 0.0, "volume_Å³": 15.3, "moment_μB": 0.0}, "jump_Å": 2.23, "neighbours_left_behind": 7, "other_atoms_that_moved_over_1_Å": [], "band": [[0.0, 0.0], [0.2, 0.09], [0.2, 0.25], [0.4, 0.41], [1.2, 0.73], [1.9, 0.57], [2.2, 0.49], [2.2, 0.56]], "band's_warnings": ["neb_end_point"], "moved_with_spin": false, "rise_in_the_cell's_pressure_from_start_to_top_GPa": 0.29, "estimated_change_at_a_relaxed_volume_eV": {"barrier": 0.0}}}, {"hop": 4, "cell": 3, "between_sites_of": "Ru", "barrier_eV": {"r²SCAN": 0.29, "PBEsol": 0.31, "RPBE": 0.27}, "end_over_start_eV": {"r²SCAN": -0.56, "PBEsol": -0.68, "RPBE": -0.58}, "substitution_energy_eV": {"r²SCAN": 1.52, "PBEsol": 1.4, "RPBE": 1.5}, "binding_to_the_vacancy_eV": {"r²SCAN": 0.25, "PBEsol": 0.29, "RPBE": 0.25}, "activation_over_the_host's_own_atom_eV": {"r²SCAN": -0.95, "PBEsol": -0.89, "RPBE": -0.95}, "barrier_of_the_host's_own_atom_eV": {"r²SCAN": 1.0, "PBEsol": 0.92, "RPBE": 0.97}, "vacancy's_formation_energy_with_no_guest_eV": {"r²SCAN": 1.51, "PBEsol": 1.84, "RPBE": 1.46}, "log10_of_the_hop's_rate_per_s": {"100 °C": {"r²SCAN": 8.9, "PBEsol": 8.7, "RPBE": 9.2, "spread": 0.5}, "400 °C": {"r²SCAN": 10.9, "PBEsol": 10.8, "RPBE": 11.1, "spread": 0.3}}, "in_r²SCAN": {"with_no_vacancy": {"distance_from_the_site_Å": 0.1, "neighbours": {"P": {"count": 1, "shortest_Å": 2.46, "mean_Å": 2.46}, "Ru": {"count": 11, "shortest_Å": 2.58, "mean_Å": 2.83}}, "charge_e": -0.03, "volume_Å³": 14.0, "moment_μB": 0.0}, "at_the_start": {"neighbours": {"P": {"count": 1, "shortest_Å": 2.5, "mean_Å": 2.5}, "Ru": {"count": 10, "shortest_Å": 2.64, "mean_Å": 2.84}}, "charge_e": 0.0, "volume_Å³": 15.3, "moment_μB": 0.0}, "at_the_top": {"neighbours": {"P": {"count": 2, "shortest_Å": 2.58, "mean_Å": 2.68}, "Ru": {"count": 6, "shortest_Å": 2.56, "mean_Å": 2.68}}, "charge_e": 0.07, "volume_Å³": 15.8, "moment_μB": 0.0, "atoms_near": "Ru -0.34 0.16 2.53; Ru -0.41 -0.26 -2.52; P 1.92 -0.29 1.69; Ru 1.81 -1.51 -1.19; Ru -0.59 2.58 -0.49; P -2.11 1.05 -1.47; Ru -2.46 1.06 0.76; Ru 0.73 -2.24 1.61; Ru 0.92 1.97 -2.61; Ru 3.09 0.73 -1.39; Ru 1.81 1.99 2.26; Ru -0.88 2.71 2.13; P 0.24 -2.49 -2.56; Ru -2.69 -1.02 2.15; Ru 2.27 2.76 -0.40"}, "moving_most_across_the_top": "the guest", "at_the_end": {"neighbours": {"P": {"count": 1, "shortest_Å": 2.9, "mean_Å": 2.9}, "Ru": {"count": 10, "shortest_Å": 2.63, "mean_Å": 2.77}}, "charge_e": 0.0, "volume_Å³": 14.7, "moment_μB": 0.0}, "jump_Å": 2.35, "neighbours_left_behind": 7, "other_atoms_that_moved_over_1_Å": [], "band": [[0.0, 0.0], [0.1, 0.03], [0.5, 0.2], [0.9, 0.31], [1.4, 0.18], [1.8, -0.15], [2.2, -0.42], [2.3, -0.5], [2.3, -0.51], [2.3, -0.48], [2.4, -0.51]], "moved_with_spin": false, "rise_in_the_cell's_pressure_from_start_to_top_GPa": 0.08, "estimated_change_at_a_relaxed_volume_eV": {"barrier": 0.0}}}], "run_times": ["r²SCAN relaxations and elastic bands in our DFT code, for a hop into a vacancy, 4 runs (99 atoms): 25 to 40 s each on one H200.", "searches for lower electronic states, and single points in r²SCAN, PBEsol and RPBE, in our DFT code, 6 runs (99 to 100 atoms): 35 to 132 s each on one H200.", "a search for paths on the learned potential PET-MAD-S 1.6, 4 runs (99 atoms): 186 to 581 s each on 4 vCPUs (AMD EPYC).", "r²SCAN relaxations and elastic bands in our DFT code, for a hop into a vacancy, 4 runs (99 atoms): 30 to 50 s each on one H100.", "searches for lower electronic states, and single points in r²SCAN, PBEsol and RPBE, in our DFT code, 9 runs (99 to 100 atoms): 33 to 126 s each on one H100.", "r²SCAN relaxations in our DFT code, of a guest on the host's site, 4 runs (100 atoms): 173 to 282 s each on 8 vCPUs (AMD EPYC, Intel Xeon).", "r²SCAN relaxation of an element's crystal in our DFT code, 2 runs (1 to 2 atoms): 8 to 12 s each on 8 vCPUs (AMD EPYC).", "PBEsol relaxation of an element's crystal in our DFT code, 2 runs (1 to 2 atoms): 6 to 9 s each on 8 vCPUs (AMD EPYC).", "RPBE relaxation of an element's crystal in our DFT code, 2 runs (1 to 2 atoms): 7 to 8 s each on 8 vCPUs (AMD EPYC)."]}